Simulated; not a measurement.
{"formula": "CrPt2Au", "space_group": "P4/mmm", "property": "magnetocrystalline anisotropy and orbital moments", "method": {"name": "r²SCAN with spin–orbit coupling, in the projected form, by second variation, summed by tetrahedra", "program": "dft", "known_error": "On 20 ferromagnetic metals in our tests, given their measured structures and orders, it had the measured easy direction for 16 and the anisotropy constant within a factor of two for 10, but another order can reverse its sign. r²SCAN has no unique form for spins that can tilt. On 60 random magnets with small cells, in the DFT code but with smearing, older PAW data and coarser k-meshes, the spin–orbit part in its multicollinear form, which we trust less, differed from the projected form's by a median of 21%, and had the other sign for 6. In the projected form, second variation came within 10% of self-consistent runs for 56 of the 58 of those that had both."}, "notes": ["With so heavy an element, second variation can be a third off a self-consistent result.", "The anisotropy is for 0 K, and includes the dipolar energy. We haven't tested the orbital moments against measurements.", "The remaining notes are on the crystal's structure and ground state.", "r²SCAN puts the magnetic metals Cr, Fe and Co too low in energy beside many of their compounds, so one that has been made can seem unstable, most of all where that element is among its competing phases.", "r²SCAN can give a metal moments that are too large, or that the real one lacks, and can choose the wrong order."], "values": {"anisotropy_constant_MJ_per_m3": -6.02, "anisotropy_energy_meV_per_magnetic_atom": -2.3, "easy_plane_at_right_angles_to": "c", "direction_is_clear_of_the_k_point_error": true, "field_that_turns_it_out_of_the_plane_T": 24, "spin_magnetisation_T": 0.64, "orbital_moments_μB": {"spins along c": {"Cr": 0.063, "Pt": 0.063, "Au": 0.005}, "spins along a": {"Cr": 0.117, "Pt": 0.082, "Au": 0.003}}}, "structure": {"cell": {"a": 3.97, "c": 3.92}, "sites": [["Cr", "1a", 0, 0, 0], ["Pt", "2e", 0, 0.5, 0.5], ["Au", "1c", 0.5, 0.5, 0]], "relaxed_in": "r²SCAN", "starting_structure": "a calculated one from the Alexandria database"}, "ground_state": {"method": "r²SCAN", "program": "dft", "energy_above_hull_meV_per_atom": 87, "magnetic_order": "ferromagnetic"}, "notes_on_the_results": {"notes": ["Spin–orbit coupling is added to the collinear state by second variation. In r²SCAN the spin moments within atomic spheres are Cr 3.38, Pt −0.08, Au 0.04 μB.", "The spins lie in the plane at right angles to c. Along c they cost 2.32 meV per magnetic atom more, so K = −6.02 MJ/m³, to within about 0.15 from the k-points and how they are summed.", "In meV per magnetic atom, the energy along a less that along c is made of −2.33 from spin–orbit coupling in second variation with smearing, +0.01 from removing the smearing and −0.01 from the dipolar fields between the atoms (without a sample's shape). Half the change in each element's spin–orbit energy is Cr +0.55, Pt −1.86, Au −0.33. That splits what two elements cause together equally between them, and would add up to the first part if second order were exact.", "Orbital moments are means over a site's atoms, projected on orthogonalised (Löwdin) atomic orbitals, in second variation, and positive where parallel to the atom's spin.", "As a magnet it has no easy axis, and so no magnetic hardness.", "The dipolar part is summed over the spin density of the run without spin–orbit coupling. It leaves out each atom's field on itself, taking an atom to be all the points that lie nearest to it.", "In its projected form, r²SCAN sees the spin density only along the direction that is being tested, so a tilt of the spins away from that direction has no exchange field.", "The finest k-mesh has 18,522 points. The directions' energies are summed on it by tetrahedra, which have no smearing but converge more slowly with the k-mesh. The density, the spin and orbital moments and the elements' shares have a Gaussian smearing of 0.1 eV. The PAW data and the cutoff, of 627 eV, are the defaults of the DFT code."]}, "run_times": {"this_property": ["r²SCAN single point (4 atoms, 686 k-points, spin-polarised): 8 s on 4 vCPUs (Intel Xeon).", "NumPy and SciPy, dipolar sum over the spin density: 1 s on 4 vCPUs (Intel Xeon).", "r²SCAN single point with force-theorem magnetic anisotropy, continued from the converged state, 2 runs (4 atoms, 686 k-points, spin-polarised): 64 s (5,488-point k-mesh for the non-self-consistent bands) and 2.5 min (18,522-point k-mesh for the non-self-consistent bands) on 4 vCPUs (Intel Xeon).", "Together these used 15 vCPU-minutes."]}}